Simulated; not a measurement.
{"molecule": "BMe3(AsH3)", "what": "The cross section and rate for the ionisation of (arsine)trimethylboron by electrons, with its polarisability, in the gas", "formula": "C3H12AsB", "ligands": {"Me": "methyl", "AsH3": "arsine"}, "about": "Each species is calculated as one molecule in vacuum, in its lowest form found. Molecules are chosen to fill series, and some have never been made.", "note": "BMe3(AsH3) has its AsH3 only loosely held, 3.4 Å from B at the nearest, with no true bond.", "series": ["The ions of MMe3(AsH3), in the gas", "The ions of B(AsH3)X3, in the gas", "The ions of BMe3L (L neutral), in the gas", "The ions of BMeₙ(AsH3), in the gas"], "method": {"structure": "The lowest form found of the neutral, a singlet, from starts that the learned potential OrbMol-v2 proposed. It was relaxed in ωB97X-D3(BJ), in PySCF.", "cross_section": "The binary-encounter-Bethe (BEB) model of Kim and Rudd (Phys. Rev. A 50, 3954), a formula with no fitted constant, on the binding and kinetic energies of Hartree–Fock orbitals from PySCF 2.15.1. Those are in def2-TZVP. The level with the largest share (88%) of the orbital that ωB97X-D3(BJ)'s ion lacks is moved to ωB97M-V's vertical ionisation energy, as is any that lies above that, and the others keep Hartree–Fock's energies, which are often too deep. The rates depend strongly on those levels, so they're rougher than the peak. It's the total over all the ions that a collision gives, but leaves out excitation followed by autoionisation. Orbitals of like energies are listed together. Atoms beyond Ne have that basis uncontracted, and SBKJC core potentials, after Huo and Kim (Chem. Phys. Lett. 319, 576). Ionisation from those cores is left out.", "on_G₀W₀'s_levels": "The same sum, on ωB97X-D3(BJ)'s orbitals in that basis, with their binding energies from PySCF's G₀W₀ (density-fitted, by analytic continuation), and with no level moved. Each estimates a band of the photoelectron spectrum, without spin–orbit coupling, though beyond about 20 eV a real band often breaks up into satellites. Levels that DFT puts deeper than 40 eV only keep DFT's energies, and are marked so. A level's make-up is Löwdin's, in the free atoms' orbitals.", "dipole_and_polarisability": "ωB97M-V without its VV10 term, in PySCF, with all electrons in x2c-TZVPPall and diffuse functions. The polarisability is the electronic part alone, from the dipole in small static fields."}, "checks_against_measurements": ["On 13 measured peak cross sections of main-group molecules (etchants, CO2 and halides of Si, Ga, Ge and Sn), BEB on Hartree–Fock's levels is off by a mean of 1.54 Å² (20.6%), and it misses the limits that were set beforehand (20% in values, 50% in their differences, and 85% of those with the right sign). Its mean signed error is -9.8%, and its largest is 3.71 Å². Its differences between related molecules are 38% off, and 10 of the 11 that are clearly not zero have the right sign. On those 13, BEB on G₀W₀'s levels is off by 22.7%, and misses the limits too. On 7 more (alcohols, oxides of nitrogen and C2H2), which are too few to judge, the two are off by 12.5% and 20.6%, or 16.1% and 19.5% with a rough value for SiMe4.", "The rates, and the cross sections away from the peak, aren't checked.", "On 240 measured photoelectron bands up to 20 eV, of 50 small closed-shell molecules with no metal (matched in order), G₀W₀ is off by a mean of 0.24 eV (1.6%) and at most 1.0 eV, which passes the limit of 3% that was set beforehand. On 58 measured first bands of closed shells, many with heavy atoms, G₀W₀ is off by a mean of 0.15 eV (1.3%) and at most 0.5 eV, which passes the limit of 3% that was set beforehand. Radicals' aren't checked.", "On 16 measured polarisabilities (of hydrides, halides, three metallocenes and OsO4), ωB97M-V is off by a mean of 0.31 Å³ (3.6%), which passes the limit of 6% that was set beforehand, as do its trends. It had no case like this one, so this counts as unchecked."], "vertical_ionisation_energy_eV": {"ωB97M-V": 10.12, "PBE0-D3(BJ)": 9.76, "r²SCAN-D4": 9.54, "B2GP-PLYP-D3(BJ)": 10.12, "CCSD(T)": 10.2}, "Hartree–Fock_orbitals_[binding_eV,kinetic_eV,electrons]": [[10.4, 14.0, 2, "moved to the ionisation energy"], [11.9, 32.4, 4], [13.4, 15.9, 4], [13.9, 27.4, 2], [14.2, 25.0, 4], [15.4, 23.7, 6], [16.5, 31.2, 2], [22.9, 9.9, 2], [24.9, 33.7, 4], [26.5, 31.8, 2], [206.3, 296.6, 2], [304.5, 435.8, 6]], "BEB_cross_section_Å²": {"12 eV": 0.393, "15 eV": 1.9, "20 eV": 5.89, "30 eV": 11.3, "50 eV": 15.3, "70 eV": 15.9, "100 eV": 15.2, "200 eV": 11.6, "500 eV": 6.65, "1000 eV": 3.99}, "its_peak": {"eV": 68, "Å²": 15.9}, "BEB_rate_coefficient_for_Maxwellian_electrons_m³_per_s": {"kT = 2 eV": {"value": 3e-16, "with_the_methods'_highest_and_lowest_ionisation_energies": [2.9e-16, 3.8e-16]}, "kT = 3 eV": {"value": 2.8e-15, "with_the_methods'_highest_and_lowest_ionisation_energies": [2.8e-15, 3.2e-15]}, "kT = 5 eV": {"value": 2e-14, "with_the_methods'_highest_and_lowest_ionisation_energies": [2e-14, 2.2e-14]}, "kT = 10 eV": {"value": 1.1e-13, "with_the_methods'_highest_and_lowest_ionisation_energies": [1.1e-13, 1.1e-13]}}, "on_G₀W₀'s_levels": {"G₀W₀_levels_[binding_eV,kinetic_eV,electrons,make-up]": [[10.2, 14.7, 2, "68% As 4p"], [11.1, 33.0, 4, "62% C 2p"], [13.0, 17.5, 4, "51% H 1s, 36% As 4p"], [13.2, 27.7, 2, "55% C 2p, 42% H 1s"], [13.5, 24.5, 4, "51% C 2p, 40% H 1s"], [14.5, 23.9, 6, "57% C 2p, 31% H 1s"], [15.2, 31.9, 2, "61% C 2p"], [20.6, 10.4, 2, "61% As 4s, 35% H 1s"], [21.9, 34.4, 4, "49% C 2s, 34% H 1s"], [23.2, 32.3, 2, "49% C 2s, 32% H 1s"], [186.0, 296.2, 2, "99% B 1s", "DFT's"], [278.6, 435.4, 6, "99% C 1s", "DFT's"]], "BEB_cross_section_Å²": {"12 eV": 0.512, "15 eV": 2.45, "20 eV": 6.86, "30 eV": 12.8, "50 eV": 16.9, "70 eV": 17.4, "100 eV": 16.5, "200 eV": 12.6, "500 eV": 7.15, "1000 eV": 4.28}, "its_peak": {"eV": 66, "Å²": 17.4}, "BEB_rate_coefficient_for_Maxwellian_electrons_m³_per_s": {"kT = 2 eV": 3.6e-16, "kT = 3 eV": 3.4e-15, "kT = 5 eV": 2.4e-14, "kT = 10 eV": 1.3e-13}, "agreement": "Its first level, at 10.25 eV, is 1% above ωB97M-V's vertical ionisation energy. Its peak is 10% above that on Hartree–Fock's levels, and its rate at kT = 3 eV is 20% above theirs."}, "in_ωB97M-V": {"dipole_moment_D": 0.15, "mean_polarisability_Å³": 13.3}, "atoms_in_ωB97X-D3(BJ)_Å": "B 0.000 0.000 0.000; C 1.500 -0.087 0.478; H 2.186 0.617 -0.018; H 1.497 0.177 1.555; H 1.918 -1.105 0.420; C -0.578 1.345 -0.592; H -0.972 1.910 0.276; H 0.166 1.998 -1.075; H -1.435 1.201 -1.269; C -0.960 -1.231 0.217; H -0.887 -1.841 -0.704; H -2.023 -0.961 0.326; H -0.663 -1.891 1.048; As 1.037 -0.265 -3.192; H 0.064 0.657 -3.904; H 1.698 -0.704 -4.488; H 2.045 0.843 -2.953", "run_times": ["ωB97X-D3(BJ) relaxations of a neutral species, with its vibrations, and its single points in four functionals and with spin–orbit coupling, and its ions at that structure, its Hartree–Fock orbitals and its dipole in small fields, in PySCF (17 atoms): 369 s on 8 vCPUs (AMD EPYC).", "ωB97X-D3(BJ) single points of a neutral and its cation, with the neutral's Hartree–Fock orbitals and G0W0 levels, in PySCF (17 atoms): 90 s on 4 vCPUs (AMD EPYC)."]}